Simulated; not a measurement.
{"formula": "Cs3LiPa3Se8", "space_group": "R-3m", "property": "Bader charges", "method": {"name": "r²SCAN+rVV10, with Bader's analysis of the density", "program": "our DFT code", "known_error": "In our tests on over 100 crystals, our DFT code's and VASP's mean charges of an element differed by 0.01 e in the median, and by about 0.3 e at most, in perchlorates, where our DFT code's match a calculation with all the electrons."}, "notes": ["A Bader charge is not an oxidation state: in a salt it's usually smaller, and in an alloy it also counts how the atoms share the space.", "Our own script averages the atoms' charges, and gives any maximum of the density on a bond between two like atoms of a non-metal or metalloid to those atoms.", "The values leave out spin–orbit coupling.", "The remaining notes are on the crystal's structure and ground state.", "Few compounds of Pa have been made, so a missing competing phase is likelier than usual.", "A partly filled 5f shell has several states in r²SCAN, and a calculation can end in one that is up to 0.1 eV per atom above the lowest, with another gap and another ranking of the magnetic orders.", "r²SCAN puts the filled 5f levels of protactinium too high and the empty ones too low, so the real gap may be much wider than r²SCAN's.", "With spin–orbit coupling a gap in r²SCAN+rVV10 is usually too narrow, so it needn't be nearer the real one than the gap without.", "r²SCAN+rVV10 can choose the wrong magnetic order, or give one to a crystal that really has none."], "caution": "The crystal's structure or ground state is in some doubt; see the notes after the results.", "structure": {"cell": {"a": 8.453, "c": 25.089}, "sites": [["Cs", "9d", 0.5, 0, 0.5], ["Li", "3a", 0, 0, 0], ["Pa", "9e", 0.5, 0, 0], ["Se", "6c", 0, 0, 0.2694], ["Se", "18h", 0.1614, 0.8386, 0.6058]], "relaxed_in": "r²SCAN+rVV10", "starting_structure": "a calculated one from the Alexandria database"}, "values": {"mean_charges_e": {"Cs": 0.8, "Li": 0.91, "Pa": 2.11, "Se": -1.2}, "mean_basin_volumes_Å3": {"Cs": 38.7, "Li": 4.4, "Pa": 21.6, "Se": 39.3}}, "ground_state": {"method": "r²SCAN+rVV10", "program": "our DFT code", "energy_above_hull_meV_per_atom": 70, "magnetic_order": "ferromagnetic", "kind_of_order_is_decided_in_this_method": false}, "notes_on_the_results": {"notes": ["The basins leave out 3% of the cell, where the density is under 0.001 electrons per bohr³.", "The remaining notes are on the crystal's structure and ground state.", "The ground state's moments on protactinium are the spins alone, without the orbital moments that spin–orbit coupling brings. The real moments on protactinium, and their order, may be quite different, or they may vanish.", "The magnetic order is undecided, since the lowest states are too close to rank with confidence.", "The gap depends on the order: in r²SCAN+rVV10 and on the same k-points, another state, with opposed spins and no net moment, has a gap that is 0.08 eV wider."]}, "run_times": {"this_property": ["Our DFT code, r²SCAN+rVV10 single point with Bader charges (15 atoms, 98 k-points, spin-polarised): 5.2 min on 16 vCPUs (Intel Xeon)."]}}